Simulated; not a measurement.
{"formula": "Nb3MoCo2", "space_group": "Fmm2", "property": "plasma frequency and Fermi velocity", "method": {"name": "r²SCAN", "program": "The DFT code and BoltzTraP2 26.3.1", "known_error": "In our tests on 28 metals, its plasma frequencies missed the measured ones by 13% in the median and were mostly too high, most of all in the magnets Fe and FeSn, at 1.7 and 2.6 times the measured."}, "notes": ["BoltzTraP2 interpolated the bands from 2744 irreducible k-points. The sums over the Fermi surface are at 300 K, without spin–orbit coupling. The plasma frequency is Drude's, unscreened. All electrons are taken to have one mean free path λ, which isn't calculated. Correlations that make electrons heavier are left out.", "The remaining notes are on the crystal's structure and ground state.", "r²SCAN puts the magnetic metals Cr, Fe and Co too low in energy beside many of their compounds, so one that has been made can seem unstable, most of all where that element is among its competing phases."], "values": {"plasma_frequency_eV": 3.25, "rms_fermi_velocity_1e5_m_per_s": 2.79, "resistivity_times_mean_free_path_1e-16_ohm_m2": 13.9, "lowest_plasma_frequency_eV": 3.08, "highest_plasma_frequency_eV": 3.46, "resistivity_times_mean_free_path_along_best_axis_1e-16_ohm_m2": 12.6, "resistivity_times_mean_free_path_along_worst_axis_1e-16_ohm_m2": 15.7}, "structure": {"cell": {"a": 4.931, "b": 8.579, "c": 8.501}, "sites": [["Nb", "4a", 0, 0, 0], ["Nb", "8c", 0, 0.1601, 0.3422], ["Mo", "4a", 0, 0, 0.6833], ["Co", "8b", 0.25, 0.25, 0.0929]], "relaxed_in": "r²SCAN", "starting_structure": "a calculated one, made by putting other elements into a structure from the Materials Project or the Crystallography Open Database and relaxing it with the learned potential PET-OMat"}, "ground_state": {"method": "r²SCAN", "program": "dft", "energy_above_hull_meV_per_atom": 85, "magnetic_order": "none"}, "notes_on_the_results": {"notes": ["The plasma frequency is 3.46 eV along c, 3.20 along a and 3.08 along b, with a root mean square of 3.25. On their own k-mesh, these sums have 0.78 states per eV and atom at the Fermi level.", "The resistivity times λ is 12.6 × 10⁻¹⁶ Ω m² along c, 13.8 along a and 15.7 along b, with a harmonic mean of 13.9."]}, "run_times": {"this_property": ["r²SCAN single point with band energies, 4 runs (6 atoms, 8×8×8 k-mesh): from 23 s (bands at 136 k-points) to 42 s (bands at 320 k-points) on 4 vCPUs (AMD EPYC), summing to 2.4 min.", "r²SCAN single point with band energies, 4 runs (6 atoms, 8×8×8 k-mesh): from 13 s (bands at 365 k-points) to 26 s (bands at 1,372 k-points) on 16 vCPUs (AMD EPYC), summing to 77 s.", "BoltzTraP2, band interpolation and Boltzmann transport, 4 runs (6 atoms, 6 bands): from 5 s (136 irreducible k-points) to 56 s (2,744 irreducible k-points) on 4 vCPUs (AMD EPYC), summing to 78 s.", "Together these used 35 vCPU-minutes."]}}